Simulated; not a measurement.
{"material": "amorphous Hf₅₉Si₃₀Al₁₁ oxide", "nominal_atomic_percent": {"Al": 3.74, "Hf": 20.03, "O": 66.04, "Si": 10.19}, "how_its_cells_were_made": "The learned potential PET-MAD-S 1.6 cooled 6 melts of about 100 atoms (starting temperature 4300 to 4500 K) at 96 to 99 K/ps, with its pressure corrected to DFT's, to 45% of their starting temperature, and then to 300 K in a few ps. VASP, in r²SCAN+rVV10 without spin, then relaxed each glass's atoms and volume at 0 K. Springs kept the hot anions from pairing. So fast a quench leaves more disorder than a real glass has, and the composition may really crystallise or unmix.", "cell": "Number 6 of 6. One cell's values scatter about the glass's.", "atoms_in_the_cell": {"Al": 4, "Hf": 20, "O": 66, "Si": 10}, "structure": {"method": "A learned potential's quench, last relaxed in r²SCAN+rVV10 by our DFT code.", "cubic_cell_side_angstrom": 10.84, "positions_angstrom": {"Al": [[7.91, 8.18, 2.18], [4.7, 1.64, 1.87], [5.29, 7.13, 3.87], [7.14, 8.82, 5.55]], "Hf": [[4.17, 6.38, 0.36], [0.83, 2.49, 7.16], [2.79, 1.93, 4.64], [7.51, 2.02, 9.57], [8.6, 9.38, 10.03], [6.42, 3.53, 4.31], [3.82, 1.0, 9.47], [0.64, 4.64, 4.43], [10.25, 10.15, 2.47], [5.0, 6.57, 6.98], [5.18, 1.91, 6.81], [10.54, 6.97, 8.96], [0.36, 6.5, 1.64], [8.25, 4.44, 6.78], [2.66, 8.77, 1.99], [8.69, 5.8, 3.66], [9.51, 1.79, 4.96], [0.38, 10.16, 7.92], [5.6, 9.92, 0.43], [7.04, 5.88, 9.48]], "O": [[3.92, 8.19, 7.34], [4.75, 2.45, 4.82], [10.75, 6.07, 10.63], [0.79, 2.59, 4.95], [1.83, 3.84, 8.66], [6.86, 7.13, 3.09], [2.7, 3.95, 3.89], [9.54, 10.06, 0.68], [2.38, 10.18, 8.42], [4.99, 1.09, 0.24], [10.54, 6.49, 4.82], [0.61, 1.01, 0.88], [6.52, 3.38, 6.42], [1.89, 6.19, 3.41], [7.18, 8.69, 0.66], [7.53, 4.43, 2.59], [8.61, 9.41, 3.17], [9.2, 10.63, 8.38], [7.12, 10.83, 10.1], [2.85, 10.41, 0.71], [1.54, 6.48, 8.32], [9.58, 6.13, 7.23], [2.97, 4.79, 0.05], [3.63, 0.12, 4.61], [8.52, 7.73, 5.3], [5.39, 3.21, 2.32], [0.62, 8.42, 2.25], [3.69, 5.13, 7.35], [2.91, 2.14, 6.65], [7.27, 9.34, 7.24], [2.71, 2.21, 10.5], [4.27, 5.92, 4.86], [7.82, 4.06, 8.89], [7.02, 2.84, 0.42], [0.64, 1.33, 8.99], [6.83, 5.96, 7.52], [9.48, 4.14, 4.92], [9.29, 1.83, 10.29], [0.52, 3.39, 10.78], [4.58, 9.76, 9.54], [4.2, 8.63, 3.54], [0.44, 0.64, 6.46], [7.28, 5.23, 5.03], [7.09, 1.19, 7.62], [2.3, 7.15, 0.87], [8.45, 7.3, 9.55], [2.99, 1.78, 2.31], [10.49, 4.91, 2.7], [9.67, 2.87, 7.06], [6.19, 10.08, 4.76], [8.73, 0.13, 5.8], [7.67, 2.14, 4.27], [5.85, 7.63, 5.49], [5.2, 10.83, 2.45], [6.09, 5.26, 0.48], [4.51, 8.29, 0.98], [4.53, 0.08, 7.4], [10.71, 8.43, 6.86], [10.66, 8.86, 9.48], [5.0, 2.39, 8.74], [5.15, 6.63, 9.38], [1.61, 10.54, 2.86], [4.36, 5.94, 2.47], [9.2, 6.98, 2.02], [1.22, 4.6, 6.45], [10.11, 1.07, 3.31]], "Si": [[2.02, 0.66, 1.61], [2.04, 3.66, 10.29], [0.02, 1.87, 10.44], [9.87, 7.3, 6.05], [3.3, 5.43, 3.62], [4.84, 10.14, 3.95], [3.87, 9.59, 8.05], [2.14, 5.16, 7.67], [6.54, 3.98, 1.39], [8.03, 10.76, 7.22]]}}, "density": {"method": "The volume that VASP's r²SCAN+rVV10 gave after the learned potential's quench.", "known_error": "It was 4% from the measured density (root mean square) in 45 oxide glasses and dense films.", "g_per_cm3": 6.54}, "thermal_conductivity": {"method": "Calculated by the harmonic theory of Allen and Feldman, in r²SCAN+rVV10 without spin, by our plane-wave PAW DFT code. That relaxed the cell's atoms again at its volume, to 0.003 eV/Å, and found its force constants by perturbation theory, at 500 eV and Γ. They were interpolated to 4×4×4 wavevectors, with the long-ranged forces of the Born charges. A mode's diffusivity sums its couplings to the others by the heat flux, and we gave that sum's delta function a Gaussian's standard deviation of 1.3 meV, which is four spacings of the lower half of the modes. The modes have Bose–Einstein statistics, and the structure is frozen at every temperature. Anharmonicity, the long free paths of sound waves, any electrons' heat and a film's interfaces are left out.", "known_error": "It usually reads low, and it failed its check on films. For about 55 bulk oxide glasses at room temperature, it gave a median 0.8 of the measured value, and 0.65 to 1.1 for eight in ten. About a quarter of those were measured as diffusivities, which we multiplied by our own heat capacities. For 19 oxide and nitride films the median was 0.8 too, but that range was 0.5 to 1.6, and it predicted the changes between one laboratory's films no better than assuming none. In–Zn and In–Ga–Zn oxides read 0.45 to 0.75, and no oxide of Hf or Zr could be checked. Other temperatures are nearly unchecked, and the cold values can be much lower still, as Si₃N₄'s was at 100 K.", "at_300_k_w_per_m_k": 0.718, "along_x_y_and_z_at_300_k_w_per_m_k": [0.777, 0.71, 0.668], "by_temperature_w_per_m_k": {"100 K": 0.353, "150 K": 0.489, "200 K": 0.59, "250 K": 0.664, "300 K": 0.718, "400 K": 0.789, "500 K": 0.831, "600 K": 0.857}}, "dielectric_response": {"method": "Perturbation theory in r²SCAN+rVV10 by our DFT code, on a shifted 2×2×2 mesh, with the ions' part from the harmonic modes at Γ. One soft mode can dominate that part in a cell.", "known_error": "These weren't themselves checked against measurements. In 356 oxide cells both constants were a median 2% above those of a method in VASP, whose static constant erred by about 25% against measured oxides. That one was 1.6 to 1.8 times too high for five of nine films with much La or Zr, and only 0.4 to 0.6 of the four highest measured constants, those of Nb₂O₅, SrTa₂O₆, LaLuO₃ and a bismuth borate.", "electronic_dielectric_constant": 3.48, "static_dielectric_constant": 12.8, "mean_born_charges_e": {"Al": 2.94, "Hf": 4.75, "O": -2.14, "Si": 3.45}}, "run_times": ["r²SCAN+rVV10 relaxation, perturbation theory with a field and Allen–Feldman sums in our DFT code (100 atoms): 674 s on 16 vCPUs (AMD EPYC)."]}